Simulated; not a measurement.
{"material": "Be(0001) on Ta-ended TaB₂(0001) (aluminium diboride structure)", "family": "metal films on borides", "design": {"metal": "Be(0001)", "substrate": "TaB2(0001):Ta"}, "interface": "Be(0001) on Ta-ended TaB₂(0001) (aluminium diboride structure)", "metal_structure": "hcp", "model": "A clean film on a clean face, at 0 K. It is strained to a common cell with at least six of its atoms to a layer, and never to a smaller one or a multiple of that, even where the two lattices match, so it usually meets the face at many different sites. The work of adhesion is the work to part them, or twice the metal's surface energy if that is less. The contact angle follows from it by the Young–Dupré equation.", "method": "r²SCAN+rVV10 with PAW at 450 eV, in the DFT code. The learned potential PET-MAD searched for the face's reconstruction and the film's placing, and DFT relaxed the lowest that it found, with the ceramic's lower half held and the film's outer layers rigid. There is no dipole correction. Each material's crystal and surface energy, and an insulator's band edges, were calculated once beforehand, and aren't among this design's timed runs.", "check_against_measurements": {"summary": "The work of adhesion was compared with published wetting, mostly read at second hand (Samsonov 1973, Passerone 2006 and 2007, and others). Nearly all is of liquid drops, whose works were divided by 0.78, the median ratio of the liquids' measured tensions to the calculated surface energies. On 18 pairs, changes were 1.21 J/m² off, against 1.36 for predicting none. All 18 were calculated to wet fully, though 13 were measured at over 90°, perhaps on oxidised faces. Each value is then twice the metal's surface energy, whatever the substrate. With one disputed pair, Cu on TiB₂, the method is no better than predicting no change. The height is unchecked. Those pairs are all on TiB₂, ZrB₂ and HfB₂, so the other borides are unchecked, as are films of Sb, Bi and compounds.", "properties": {"work of adhesion": {"bar": "missed, with an error in a change of 1.21 J/m² where at most 0.45 was allowed, and 55% of signs right where 80% were needed", "least_change_taken_as_resolved": "1.3 J/m²"}}}, "work_of_adhesion_J_per_m2": 3.99, "work_to_part_J_per_m2": 4.69, "work_to_part_before_sides_relax_J_per_m2": 5.15, "work_to_part_by_PET_MAD_J_per_m2": 3.88, "given_back_as_sides_relax_J_per_m2": {"film": 0.25, "ceramic": 0.2}, "contact_angle_degrees": 0, "metal_surface_energy_J_per_m2": 1.99, "ceramic_surface_energy_mean_of_both_faces_J_per_m2": 2.98, "first_layer_above_highest_ceramic_atom_angstrom": 1.91, "first_layer_to_nearest_ceramic_atom": {"Be–B": {"least_angstrom": 3.65, "mean_angstrom": 3.83, "film_atoms": 13, "film_atoms_near_the_least": 12, "near_means_within_angstrom": 0.35}, "Be–Ta": {"least_angstrom": 2.32, "mean_angstrom": 2.51, "film_atoms": 13, "film_atoms_near_the_least": 13, "near_means_within_angstrom": 0.35}}, "in_the_top_angstrom_of_a_cell_of_the_bare_face": "1 Ta", "area_angstrom2": 57.7, "film_principal_strains": [0.0021, 0.0021], "angle_as_laid_between_film_shortest_in_plane_bond_and_face_shortest_repeat_degrees": 5.2, "k_mesh": [4, 4, 1], "structure_relaxed_by_PET_MAD": {"cell_angstrom": [[-6.172, -5.346, 0.0], [1.543, -8.018, 0.0], [0.0, 0.0, 26.778]], "elements": ["B", "B", "B", "B", "B", "B", "B", "B", "B", "B", "B", "B", "B", "B", "Ta", "Ta", "Ta", "Ta", "Ta", "Ta", "Ta", "B", "B", "B", "B", "B", "B", "B", "B", "B", "B", "B", "B", "B", "B", "Ta", "Ta", "Ta", "Ta", "Ta", "Ta", "Ta", "B", "B", "B", "B", "B", "B", "B", "B", "B", "B", "B", "B", "B", "B", "Ta", "Ta", "Ta", "Ta", "Ta", "Ta", "Ta", "Be", "Be", "Be", "Be", "Be", "Be", "Be", "Be", "Be", "Be", "Be", "Be", "Be", "Be", "Be", "Be", "Be", "Be", "Be", "Be", "Be", "Be", "Be", "Be", "Be", "Be", "Be", "Be", "Be", "Be", "Be", "Be", "Be", "Be", "Be", "Be", "Be", "Be", "Be", "Be", "Be", "Be", "Be", "Be", "Be", "Be", "Be", "Be", "Be", "Be", "Be", "Be"], "positions_angstrom": [[-3.087, -8.909, 5.5], [-4.63, -6.236, 5.5], [-1.544, -6.236, 5.5], [-3.087, -3.564, 5.5], [-0.0, -3.564, 5.5], [-0.0, -8.909, 5.5], [-4.63, -11.582, 5.5], [-1.543, -9.8, 5.5], [-3.086, -7.128, 5.5], [0.0, -7.128, 5.5], [-1.543, -4.455, 5.5], [-4.629, -9.8, 5.5], [0.0, -1.782, 5.5], [-4.629, -4.455, 5.5], [-3.086, -10.691, 7.149], [-4.629, -8.018, 7.149], [-1.543, -8.018, 7.149], [-3.086, -5.346, 7.149], [0.0, -5.346, 7.149], [-1.543, -2.673, 7.149], [-0.0, -0.0, 7.149], [-3.086, -8.909, 8.772], [-4.629, -6.236, 8.772], [-1.543, -6.236, 8.772], [-3.086, -3.564, 8.772], [0.0, -3.564, 8.772], [0.0, -8.909, 8.772], [-4.629, -11.582, 8.772], [-1.543, -9.8, 8.772], [-3.086, -7.127, 8.772], [-0.0, -7.127, 8.772], [-1.543, -4.455, 8.772], [-4.629, -9.8, 8.772], [-0.0, -1.782, 8.772], [-4.629, -4.455, 8.772], [-3.077, -10.691, 10.422], [-4.64, -8.02, 10.42], [-1.535, -8.027, 10.42], [-3.082, -5.334, 10.42], [-0.003, -5.337, 10.422], [-1.542, -2.673, 10.415], [-0.004, -0.007, 10.421], [-3.081, -8.913, 12.059], [-4.636, -6.237, 12.059], [-1.54, -6.229, 12.06], [-3.072, -3.55, 12.12], [-0.018, -3.558, 12.119], [0.005, -8.927, 12.117], [-4.629, -11.58, 12.078], [-1.525, -9.807, 12.117], [-3.086, -7.126, 12.061], [0.002, -7.131, 12.068], [-1.545, -4.434, 12.119], [-4.635, -9.797, 12.07], [-0.016, -1.792, 12.117], [-4.626, -4.448, 12.07], [-3.105, -10.672, 13.643], [-4.604, -8.021, 13.619], [-1.549, -7.995, 13.618], [-3.102, -5.365, 13.62], [-0.002, -5.371, 13.643], [-1.541, -2.672, 13.892], [1.568, -8.008, 13.639], [-4.211, -6.396, 15.697], [-5.579, -8.266, 15.884], [-4.575, -10.25, 15.746], [-3.482, -12.313, 15.741], [-6.84, -10.012, 15.919], [-5.823, -12.222, 15.743], [-4.891, -14.311, 15.908], [-8.051, -11.874, 15.695], [-7.039, -14.087, 15.88], [-6.171, -16.048, 16.248], [-9.334, -13.839, 15.692], [-8.321, -15.818, 15.92], [-8.978, -9.767, 15.886], [-3.664, -13.651, 17.654], [-6.487, -7.468, 17.759], [-5.572, -9.545, 17.686], [-4.628, -11.602, 17.666], [-7.835, -9.383, 17.758], [-6.884, -11.413, 17.653], [-5.934, -13.45, 17.685], [-9.136, -11.205, 17.646], [-8.202, -13.241, 17.646], [-7.278, -15.277, 17.76], [-4.259, -7.687, 17.647], [-3.336, -9.742, 17.655], [-8.548, -17.156, 17.685], [-4.154, -6.395, 19.493], [-5.46, -8.245, 19.493], [-4.51, -10.301, 19.493], [-3.561, -12.357, 19.493], [-6.766, -10.096, 19.493], [-5.816, -12.151, 19.493], [-4.866, -14.207, 19.493], [-8.071, -11.946, 19.493], [-7.122, -14.002, 19.493], [-6.172, -16.058, 19.493], [-9.377, -13.796, 19.493], [-8.427, -15.852, 19.493], [-9.021, -9.89, 19.493], [-3.679, -13.659, 21.278], [-6.528, -7.491, 21.278], [-5.579, -9.547, 21.278], [-4.629, -11.603, 21.278], [-7.834, -9.342, 21.278], [-6.884, -11.398, 21.278], [-5.935, -13.454, 21.278], [-9.14, -11.192, 21.278], [-8.19, -13.248, 21.278], [-7.24, -15.304, 21.278], [-4.273, -7.697, 21.278], [-3.323, -9.753, 21.278], [-8.546, -17.154, 21.278]]}, "structure_relaxed_by_DFT": {"cell_angstrom": [[-6.172, -5.346, 0.0], [1.543, -8.018, 0.0], [0.0, 0.0, 26.778]], "elements": ["B", "B", "B", "B", "B", "B", "B", "B", "B", "B", "B", "B", "B", "B", "Ta", "Ta", "Ta", "Ta", "Ta", "Ta", "Ta", "B", "B", "B", "B", "B", "B", "B", "B", "B", "B", "B", "B", "B", "B", "Ta", "Ta", "Ta", "Ta", "Ta", "Ta", "Ta", "B", "B", "B", "B", "B", "B", "B", "B", "B", "B", "B", "B", "B", "B", "Ta", "Ta", "Ta", "Ta", "Ta", "Ta", "Ta", "Be", "Be", "Be", "Be", "Be", "Be", "Be", "Be", "Be", "Be", "Be", "Be", "Be", "Be", "Be", "Be", "Be", "Be", "Be", "Be", "Be", "Be", "Be", "Be", "Be", "Be", "Be", "Be", "Be", "Be", "Be", "Be", "Be", "Be", "Be", "Be", "Be", "Be", "Be", "Be", "Be", "Be", "Be", "Be", "Be", "Be", "Be", "Be", "Be", "Be", "Be", "Be"], "positions_angstrom": [[-3.087, -8.909, 5.5], [-4.63, -6.236, 5.5], [-1.544, -6.236, 5.5], [-3.087, -3.564, 5.5], [-0.0, -3.564, 5.5], [-0.0, -8.909, 5.5], [-4.63, -11.582, 5.5], [-1.543, -9.8, 5.5], [-3.086, -7.128, 5.5], [0.0, -7.128, 5.5], [-1.543, -4.455, 5.5], [-4.629, -9.8, 5.5], [0.0, -1.782, 5.5], [-4.629, -4.455, 5.5], [-3.086, -10.691, 7.149], [-4.629, -8.018, 7.149], [-1.543, -8.018, 7.149], [-3.086, -5.346, 7.149], [0.0, -5.346, 7.149], [-1.543, -2.673, 7.149], [0.0, -0.0, 7.149], [-3.086, -8.909, 8.772], [-4.629, -6.236, 8.772], [-1.543, -6.236, 8.772], [-3.086, -3.564, 8.772], [0.0, -3.564, 8.772], [0.0, -8.909, 8.772], [-4.629, -11.582, 8.772], [-1.543, -9.8, 8.772], [-3.086, -7.127, 8.772], [0.0, -7.127, 8.772], [-1.543, -4.455, 8.772], [-4.629, -9.8, 8.772], [0.0, -1.782, 8.772], [-4.629, -4.455, 8.772], [-3.084, -10.688, 10.412], [-4.633, -8.024, 10.409], [-1.537, -8.02, 10.408], [-3.088, -5.339, 10.41], [-0.004, -5.345, 10.41], [-1.543, -2.674, 10.406], [0.002, -0.005, 10.411], [-3.082, -8.915, 12.053], [-4.635, -6.239, 12.052], [-1.541, -6.232, 12.054], [-3.074, -3.555, 12.111], [-0.014, -3.559, 12.11], [0.002, -8.926, 12.11], [-4.63, -11.582, 12.09], [-1.529, -9.81, 12.11], [-3.086, -7.128, 12.069], [0.002, -7.133, 12.06], [-1.543, -4.439, 12.113], [-4.635, -9.799, 12.062], [-0.015, -1.792, 12.111], [-4.626, -4.451, 12.06], [-3.102, -10.676, 13.635], [-4.612, -8.024, 13.608], [-1.546, -8.001, 13.608], [-3.103, -5.36, 13.609], [-0.005, -5.368, 13.639], [-1.542, -2.675, 13.92], [1.564, -8.015, 13.633], [-4.205, -6.405, 15.675], [-5.579, -8.271, 15.874], [-4.569, -10.253, 15.737], [-3.491, -12.315, 15.728], [-6.842, -10.018, 15.914], [-5.82, -12.214, 15.732], [-4.887, -14.311, 15.9], [-8.059, -11.879, 15.677], [-7.039, -14.083, 15.875], [-6.17, -16.05, 16.241], [-9.333, -13.829, 15.672], [-8.321, -15.812, 15.908], [-8.981, -9.766, 15.879], [-3.665, -13.641, 17.663], [-6.489, -7.466, 17.772], [-5.579, -9.542, 17.686], [-4.627, -11.596, 17.674], [-7.839, -9.376, 17.772], [-6.883, -11.41, 17.665], [-5.931, -13.448, 17.686], [-9.136, -11.196, 17.659], [-8.201, -13.237, 17.659], [-7.273, -15.27, 17.772], [-4.266, -7.679, 17.657], [-3.338, -9.737, 17.664], [-8.546, -17.145, 17.686], [-4.152, -6.387, 19.512], [-5.458, -8.237, 19.512], [-4.508, -10.293, 19.512], [-3.559, -12.349, 19.512], [-6.764, -10.088, 19.512], [-5.814, -12.144, 19.512], [-4.865, -14.2, 19.512], [-8.07, -11.938, 19.512], [-7.12, -13.994, 19.512], [-6.17, -16.05, 19.512], [-9.375, -13.788, 19.512], [-8.426, -15.844, 19.512], [-9.019, -9.882, 19.512], [-3.678, -13.651, 21.297], [-6.526, -7.483, 21.297], [-5.577, -9.539, 21.297], [-4.627, -11.595, 21.297], [-7.832, -9.334, 21.297], [-6.883, -11.39, 21.297], [-5.933, -13.446, 21.297], [-9.138, -11.184, 21.297], [-8.188, -13.24, 21.297], [-7.239, -15.296, 21.297], [-4.271, -7.689, 21.297], [-3.322, -9.745, 21.297], [-8.544, -17.146, 21.297]]}, "work_of_adhesion_is_capped": "The calculated work to part is larger than the metal's own work of cohesion, so the work of adhesion is the latter. The work to part is the interface's, and a margin of under about 0.1 J/m² doesn't settle which would break first.", "notes_on_the_results": {"warnings": ["The ceramic's top, from which the height is taken, is at its highest Ta, and 0.32 Å above the bare face's. Of the atoms in its outer 1 Å, 1 of 7 Ta has risen by 0.32 Å. The rest have kept their heights within 0.1 Å."]}, "run_times": ["search of a film's placings with PET-MAD (115 atoms): 113 s on 16 vCPUs (AMD EPYC).", "r²SCAN+rVV10 relaxation of a slab, 5 runs (52 to 115 atoms): 28 to 334 s each on 16 vCPUs (AMD EPYC, Intel Xeon)."]}